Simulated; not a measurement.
{"formula": "Co2Pd8Pt", "space_group": "C2/m", "property": "band gap", "method": {"name": "HSE06, without phonons or spin–orbit coupling", "program": "dft", "known_error": "In our tests HSE06 closed several narrow gaps, of up to 0.3 eV, and an optical one of 0.75 eV. A zero can also be false where the real crystal has a lower symmetry."}, "notes": ["The remaining notes are on the crystal's structure and ground state.", "r²SCAN puts the magnetic metals Cr, Fe and Co too low in energy beside many of their compounds, so one that has been made can seem unstable, most of all where that element is among its competing phases.", "r²SCAN can give a metal moments that are too large, or that the real one lacks, and can choose the wrong order."], "caution": "The crystal's structure or ground state is in some doubt; see the notes after the results.", "values": {"band_gap_eV": 0.0}, "structure": {"cell": {"a": 13.954, "b": 3.872, "c": 6.091, "beta": 105.15}, "sites": [["Co", "4i", 0.2731, 0, 0.3649], ["Pd", "4i", 0.098, 0, 0.4595], ["Pd", "4i", 0.1825, 0, 0.9151], ["Pd", "4i", 0.3567, 0, 0.8015], ["Pd", "4i", 0.4517, 0, 0.2726], ["Pt", "2a", 0, 0, 0]], "relaxed_in": "r²SCAN", "starting_structure": "a calculated one from the Alexandria database"}, "ground_state": {"method": "r²SCAN", "program": "dft", "energy_above_hull_meV_per_atom": 26, "band_gap_eV": 0.0, "band_gap_with_spin_orbit_eV": 0.0, "magnetic_order": "ferromagnetic", "kind_of_order_is_decided_in_this_method": false}, "notes_on_the_results": {"notes": ["Neither spin has a gap at the Fermi level in HSE06.", "The remaining notes are on the crystal's structure and ground state.", "The magnetic order is undecided, since the lowest states are too close to rank with confidence."]}, "run_times": {"this_property": ["HSE06 single point with band energies (11 atoms, 135 k-points, bands at 17 k-points, spin-polarised): 90 s on 16 vCPUs (AMD EPYC).", "HSE06 single point (11 atoms, 135 k-points, spin-polarised): 2.9 min on 16 vCPUs (Intel Xeon).", "Together these used 71 vCPU-minutes."]}}